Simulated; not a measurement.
{"formula": "Sr2YSbO6", "space_group": "R-3", "property": "spin–orbit splittings at the band edges", "method": {"name": "r²SCAN with spin–orbit coupling", "program": "dft", "known_error": "In our tests on 11 semiconductors with no atom heavier than tellurium, r²SCAN's split-off energies were typically 5% under the measured ones (in Carrier and Wei, arXiv:cond-mat/0403409), while its gaps are usually too narrow, and its spin splittings have had only one test against measurement (Sakano et al., arXiv:1205.3005)."}, "notes": ["The bands, and so the gap, were made self-consistent with spin–orbit coupling, with no atom moved.", "The crystal has an inversion, which with time reversal keeps every level twofold, so no band's spins are split.", "Coordinates of k are in the reciprocal axes of the conventional cell.", "The remaining notes are on the crystal's structure and ground state.", "The gap in r²SCAN is typically 20 to 30% too narrow, by our tests."], "caution": "The crystal's structure or ground state is in some doubt; see the notes after the results.", "values": {"r²SCAN_gap_without_the_coupling_eV": 4.77, "r²SCAN_gap_with_the_coupling_eV": 4.77, "valence_top_at": "zone-boundary point k = (0, 0.5, 1)", "conduction_bottom_at": "Γ", "valence_spin_splitting_meV": 0, "valence_spin_splitting_coefficient_α_eV_Å": 0, "conduction_spin_splitting_meV": 0, "conduction_spin_splitting_coefficient_α_eV_Å": 0}, "structure": {"cell": {"a": 5.874, "c": 14.157}, "sites": [["Sr", "6c", 0, 0, 0.254], ["Y", "3a", 0, 0, 0], ["Sb", "3b", 0, 0, 0.5], ["O", "18f", 0.0233, 0.4427, 0.2471]], "relaxed_in": "r²SCAN", "starting_structure": "a calculated one from the Alexandria database"}, "ground_state": {"method": "r²SCAN", "program": "dft", "energy_above_hull_meV_per_atom": 7, "magnetic_order": "none"}, "notes_on_the_results": {"notes": ["Without the coupling, neither edge is a threefold level that lies clear of the other bands, so no split-off energy is given.", "The remaining notes are on the crystal's structure and ground state.", "The crystal lies 7 meV per atom above another structure of this formula, one from the Materials Project in space group P2_1/c."]}, "run_times": {"this_property": ["r²SCAN+SOC single point with band energies (10 atoms, 4×4×4 k-mesh, with a search for the band edges over many further k-points): 8 s on 16 vCPUs (AMD EPYC)."]}}